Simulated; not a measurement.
{"formula": "Cu2Al3", "space_group": "P-3m1", "property": "pair of antisites", "of": {"defect": "Al and Cu on each other's sites", "charge": 0}, "method": {"name": "r²SCAN supercell, relaxed in a fixed cell", "program": "dft", "known_error": "It wasn't checked against measurement; in seven tests a larger cell changed it by up to 0.34 eV, and may change it by more where the two atoms aren't neighbours or leave their sites."}, "notes": ["Two nearby atoms of unlike elements, from among Al and Cu, were exchanged in a supercell of 60 atoms that repeats every 9.6 Å, and all atoms were relaxed in the fixed cell.", "An element's sites are numbered in the order in which the structure lists them."], "values": {"energy_to_exchange_two_nearby_atoms_eV": 1.3}, "structure": {"cell": {"a": 4.1, "c": 4.995}, "sites": [["Cu", "2d", "1/3", "2/3", 0.1602], ["Al", "1a", 0, 0, 0], ["Al", "2d", "1/3", "2/3", 0.6501]], "relaxed_in": "r²SCAN", "starting_structure": "a calculated one from the Materials Project"}, "ground_state": {"method": "r²SCAN", "program": "dft", "energy_above_hull_meV_per_atom": 29, "magnetic_order": "none"}, "notes_on_the_results": {"notes": ["The cheapest pair is Al1–Cu (2.50 Å), whose exchange takes 1.30 eV.", "The mean distance to the atoms that were nearest to each site goes from 2.50 to 2.49 Å with Cu on Al1's site (5 Cu and 1 Al) and from 2.52 to 2.60 Å with Al on Cu's site (1 Cu and 7 Al, which end at 2.44 to 2.73 Å).", "A learned potential (PET-OMat) gave DFT its first guesses, and found no other low minimum by pushing the atoms around this pair, leaving aside any in which it goes back. Also relaxed: Al2–Cu (2.55 Å), 0.13 eV higher; Al2–Cu (2.45 Å), 0.19 eV higher."]}, "run_times": {"this_property": ["The learned potential PET-OMat, relaxations of a supercell with an antisite pair (60 atoms, 3 defect positions): 23 s on 16 vCPUs (AMD EPYC).", "r²SCAN relaxation in a fixed cell, 4 runs (60 atoms, 3×3×3 k-mesh, 4 steps): 23 to 61 s each on 16 vCPUs (AMD EPYC), summing to 2.7 min.", "r²SCAN single point, 8 runs (60 atoms): from 38 s (3×3×3 k-mesh, spin-polarised) to 4.0 min (160 k-points) on 16 vCPUs (AMD EPYC), summing to 12 min.", "r²SCAN single point, 2 runs (5 atoms): 4 s (324 k-points) and 25 s (1,920 k-points) on 4 vCPUs (AMD EPYC).", "Together these used 3.9 vCPU-hours.", "Its runs, timed or not, include those on the perfect crystal."]}}